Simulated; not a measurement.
{"formula": "TlPO3", "space_group": "P-42_1c", "property": "Bader charges", "method": {"name": "r²SCAN, with Bader's analysis of the density", "program": "our DFT code", "known_error": "In our tests on over 100 crystals, our DFT code's and VASP's mean charges of an element differed by 0.01 e in the median, and by about 0.3 e at most, in perchlorates, where our DFT code's match a calculation with all the electrons."}, "notes": ["Sites are numbered by element in the order of the structure's list, and are given only where an element's atoms differ by 0.05 e or more.", "A Bader charge is not an oxidation state: in a salt it's usually smaller, and in an alloy it also counts how the atoms share the space.", "Our own script averages the atoms' charges, and gives any maximum of the density on a bond between two like atoms of a non-metal or metalloid to those atoms.", "The values leave out spin–orbit coupling.", "The remaining notes are on the crystal's structure and ground state.", "The gap in r²SCAN is typically 20 to 30% too narrow, by our tests.", "With spin–orbit coupling a gap in r²SCAN is usually too narrow, so it needn't be nearer the real one than the gap without."], "caution": "The crystal's structure or ground state is in some doubt; see the notes after the results.", "values": {"mean_charges_e": {"Tl": 0.84, "P": 3.85, "O": -1.56}, "charges_of_unlike_sites_e": {"O1": -1.62, "O2": -1.53, "O3": -1.54}, "mean_basin_volumes_Å3": {"Tl": 29.1, "P": 2.9, "O": 16.2}}, "structure": {"cell": {"a": 7.613, "c": 11.148}, "sites": [["Tl", "4c", 0, 0, 0.167], ["Tl", "4d", 0, 0.5, 0.2251], ["P", "8e", 0.1531, 0.2201, 0.4675], ["O", "8e", 0.0563, 0.8024, 0.4466], ["O", "8e", 0.1177, 0.308, 0.037], ["O", "8e", 0.1982, 0.7697, 0.6547]], "relaxed_in": "r²SCAN", "starting_structure": "a calculated one from the Materials Project"}, "ground_state": {"method": "r²SCAN", "program": "our DFT code", "energy_above_hull_meV_per_atom": 0, "magnetic_order": "none"}, "notes_on_the_results": {"notes": ["The remaining notes are on the crystal's structure and ground state.", "The ground state's band edges weren't searched for again with spin–orbit coupling, so its gap with that may be too wide."]}, "run_times": {"this_property": ["Our DFT code, r²SCAN single point with Bader charges (40 atoms, 64 k-points): 34 s on 16 vCPUs (AMD EPYC)."]}}